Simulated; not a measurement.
{"formula": "Ba5Sr4Ca3", "space_group": "P-1", "property": "electric field gradients and quadrupole couplings", "method": {"name": "r²SCAN", "program": "dft", "known_error": "In our tests on 74 crystals, none a known magnet or with a U, 83 quadrupole couplings lay typically 10% from the measured ones, but small ones can be far off, and in four salts with nearly degenerate d orbitals Fe's Mössbauer splittings were mostly 1.6 to 3 times too large."}, "notes": ["The gradients are those of the magnetic state, whose order, uneven filling of the orbitals or slight distortion can give a site a gradient or an asymmetry that the structure's symmetry forbids."], "caution": "Some of these results are doubtful; see the notes after them.", "values": {"sites": null}, "structure": {"cell": {"a": 8.088, "b": 8.44, "c": 10.739, "alpha": 103.56, "beta": 97.22, "gamma": 100.83}, "sites": [["Ba", "1a", 0, 0, 0], ["Ba", "2i", 0.3094, 0.5064, 0.3416], ["Ba", "2i", 0.4868, 0.7476, 0.9974], ["Sr", "2i", 0.1582, 0.278, 0.671], ["Sr", "2i", 0.3279, 1.0118, 0.3458], ["Ca", "1c", 0, 0.5, 0], ["Ca", "2i", 0.1734, 0.7871, 0.6684]], "relaxed_in": "r²SCAN", "starting_structure": "a calculated one from the Alexandria database"}, "ground_state": {"method": "r²SCAN", "program": "dft", "energy_above_hull_meV_per_atom": 20, "magnetic_order": "ferromagnetic", "kind_of_order_is_decided_in_this_method": false}, "notes_on_the_results": {"notes": ["The gradients are for atoms at rest. Vzz is the tensor's principal value of largest size, in 10²¹ V/m², and η its asymmetry. C_Q is the size of eQVzz/h, for ¹³⁷Ba, which has spin 3/2 and Q = +236 mb (Stone, IAEA, INDC(NDS)-0833, 2021). A site's number counts its element's sites in the structure's order. None is given as a value, since a gradient at Ba didn't settle.", "The gradient at Ba1 didn't settle, since its Vzz of about +4.33 changes by 1.90 on a coarser mesh of k-points.", "The gradient at Ba2 didn't settle, since its Vzz of about +2.19 changes by 1.22 on a coarser mesh of k-points.", "The gradient at Ba3 didn't settle, since its Vzz of about +3.64 changes by 1.78 on a coarser mesh of k-points.", "Vzz at other sites: Sr1 +0.88, Sr2 +1.59 (with η = 0.88, so of unsure sign), Ca1 +0.80, Ca2 +0.30. Vzz at Sr and Ca is unsure, since it changes much with the k-points.", "At another element's site that isn't called unsure, a coarser mesh of k-points may change the gradient by up to a quarter, or by 0.04 × 10²¹ V/m² where it is small.", "The remaining notes are on the crystal's structure and ground state.", "Another structure of this formula, one from Alexandria in space group P-1 too, with much the same sites, lies 14 meV per atom below the crystal.", "The magnetic order is undecided, since a rougher run with opposed spins, which are slight within the atomic spheres, ended near or below parallel spins and wasn't followed up. DFT often gives a metal weak moments that the real one lacks, so this one's may not be real."]}, "run_times": {"this_property": ["r²SCAN single point with electric field gradients, 2 runs (12 atoms, spin-polarised): 16 min (288 k-points) and 24 min (144 k-points) on 16 vCPUs (AMD EPYC)."]}}